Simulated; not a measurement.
{"formula": "In4AsP3", "space_group": "P-43m", "property": "electric field gradients and quadrupole couplings", "method": {"name": "r²SCAN+rVV10", "program": "dft", "known_error": "In our tests on 74 crystals, 83 quadrupole couplings of various elements lay typically 10% from the measured ones, and within 25% four times in five, though small ones can be far off."}, "notes": ["The gradients are for atoms at rest. Vzz is the tensor's principal value of largest size. A coupling is the size of eQVzz/h, for the isotope's tabulated quadrupole moment Q (Stone, IAEA, INDC(NDS)-0833, 2021).", "Spin–orbit coupling is left out, which can move the gradients at and beside In. In our tests it moved some heavy elements' by next to nothing, and Bi's in Bi₂Se₃ by over half."], "caution": "The crystal's structure or ground state is in some doubt; see the notes after the results.", "structure": {"cell": {"a": 5.934}, "sites": [["In", "4e", 0.2539, 0.2539, 0.2539], ["As", "1a", 0, 0, 0], ["P", "3c", 0, 0.5, 0.5]], "relaxed_in": "r²SCAN+rVV10", "starting_structure": "an ordered model of a disordered alloy, made by putting other elements into a structure from the Materials Project or the Crystallography Open Database and relaxing it with the learned potential PET-OMat"}, "values": {"sites": {"In": {"Vzz_1e21_V_per_m2": 0.68, "asymmetry": 0.0, "Vzz_axis": "along ⟨111⟩ (towards a neighbouring As)", "isotope": "115In", "quadrupole_coupling_size_MHz": 12.7, "highest_NQR_line_MHz": 2.12}, "As": {"Vzz_1e21_V_per_m2": 0.0}, "P": {"Vzz_1e21_V_per_m2": 0.6, "asymmetry": 0.0}}}, "ground_state": {"method": "r²SCAN+rVV10", "program": "dft", "energy_above_hull_meV_per_atom": 4, "magnetic_order": "none"}, "notes_on_the_results": {"notes": ["Among the atoms of In, Vzz lies along 4 different directions.", "By Löwdin's projections, In's p orbital along the axis of Vzz holds 0.56 electrons, and the two across it 0.56 each on average. These counts move charge from anions to cations, so they compare only between sites with like neighbours, and to about 0.03 electron. In our tests an imbalance of under 0.2 electron followed the gradient poorly.", "The remaining notes are on the crystal's structure and ground state.", "At its size, the gap in r²SCAN+rVV10 is typically 20 to 40% too narrow, by our tests, and can be under half the real one."]}, "run_times": {"this_property": ["r²SCAN+rVV10 single point with electric field gradients (8 atoms, 256 k-points): 9 s on 4 vCPUs (AMD EPYC).", "r²SCAN+rVV10 single point (8 atoms, 256 k-points): 12 s on 4 vCPUs (AMD EPYC).", "Together these used 84 vCPU-seconds."]}}